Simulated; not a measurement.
{"fragment": "CH2C(C)CH2", "formula": "C4H4", "face": "η₂-CuAl(001)", "about": "Part of a network of reactions for the thermal atomic layer deposition of CuAl on itself. The slab was cut from the crystal at rev-vdW-DF2's lattice (a = 12.064, b = 4.085, c = 6.914 Å), and is 11.3 Å thick, with its lowest 70% of atoms held and Al and Cu outermost. That cell is monoclinic, with β = 124.9°. In rev-vdW-DF2 it had the lowest surface energy of 43 endings of 6 low-index faces that aren't polar, each in its smallest cell, at chemical potentials midway between those of the film's equilibria with its two neighbouring solids. In rev-vdW-DF2's tests of this slab with Cl, CO and an adatom, a finer k-mesh than the energies' moved an energy of adsorption by up to 0.02 eV (1.6%), a wider cell (where the site was the same) by 0.01 eV (1.1%), and more held layers by 0.05 eV (3.6%), where the percentages are of those energies' mean size. The film is taken to be this form of the crystal, though it may grow in another, or be amorphous.", "method": "Plane-wave PAW DFT. rev-vdW-DF2 made the structures and vibrations, from starts that learned potentials proposed, and r²SCAN+rVV10, optB88-vdW and RPBE are single points on those structures. optB88-vdW is close kin to rev-vdW-DF2, so their agreement shows little, and RPBE has no dispersion, so it binds large fragments too weakly. A star marks what is adsorbed. Each fragment is alone in its cell on a clean face, where a film that grows is crowded and rough. Energies are electronic, with no zero-point energy unless they say so. The slab is Al60Cu55, with its lowest 80 atoms held, in a cell of 1.23 nm² by 27.5 Å, with a dipole correction. Its k-mesh is 2×2 shifted for structures and 3×3 shifted for energies, which are extrapolated from a Gaussian smearing of 0.2 eV. Each energy had a search for lower electronic states. rev-vdW-DF2's also tested for a magnet, and the other methods have spin only where it found one. Free molecules and solids were relaxed in rev-vdW-DF2 too, in cells and meshes of their own, and each method has one cutoff for them and the slab. Atoms count as bonded within 1.22 times the sum of their covalent radii plus 0.1 Å, and hollows of different stacking aren't told apart. Wavenumbers are with the slab held still, so by the reduced mass the stretch of a bond to one of its atoms is too low, by up to about half where that atom is much the lighter.", "search": "The learned potential PET-MAD relaxed 112 starts, which were made by docking it at random sites. It then tried 64 changes to the lowest. Another learned potential relaxed 144 more starts. DFT relaxed 2 of the proposed structures.", "known_errors": ["Against 9 binding energies of H, O and small molecules on Ru, Rh and Ir, derived from measurements, the mean absolute error was 0.33 eV (29% of the mean size) in rev-vdW-DF2, 0.49 (43%) in r²SCAN+rVV10, 0.33 (29%) in optB88-vdW and 0.29 (25%) in RPBE. In rev-vdW-DF2, all of them were too strong. RPBE's error is mostly that of NH₃ and two alkanes, which it binds too weakly or not at all. In rev-vdW-DF2, 7 differences between them of over 0.2 eV (0.61 on average) were 25% off, and 100% had the right sign. So rev-vdW-DF2 missed our pass mark (0.2 eV and 25%, with differences under 50% off and 85% right in sign). Trends between faces are barely tested. No measured case had a halogen, a precursor or a large ligand, or was on Mo or a compound.", "A random 75 early fragments were searched again, about three times as hard and from another seed. In rev-vdW-DF2 that found a state over 0.1 eV lower (3% of a mean formation energy) in 6 of them, by at most 0.8 eV. The larger ones among them had had about 50 to 65 starts on PET-MAD, where later ones have 112."], "first_starts_that_became_something_else_on_PET-MAD": {"cyclo[C(CH2)CCH2]*": 9, "CH2CCH2C*": 1, "cyclo[C(C)CH2CH2]*": 1}, "formation_energy_eV": {"reaction": "4 CH4(g) → CH2C(C)CH2* + 6 H2(g)", "rev-vdW-DF2": 4.24, "r²SCAN+rVV10": 4.8, "optB88-vdW": 4.1, "RPBE": 5.5, "range": "1.40 eV, 30% of their mean size (0.70 eV without RPBE)", "signs": "agree"}, "in_rev-vdW-DF2": {"bonded": "C to 1 Al and 2 Cu; C to 1 Al (×2)", "bonds_to_the_slab_Å": {"C1–Al(s)": [1.92], "C1–Cu(s)": [1.96, 2.25], "C3–Al(s)": [2.01], "C6–Al(s)": [2.08]}, "own_bonds_Å": {"C1–C2": 1.42, "C2–C3": 1.48, "C3–H4": 1.1, "C3–H5": 1.1, "C2–C6": 1.45, "C6–H7": 1.1, "C6–H8": 1.1}, "bader_charge_e": -2.25, "bader_charges_e": {"C1": -1.16, "C2": -0.03, "C3": -0.59, "H4": 0.03, "H5": -0.0, "C6": -0.53, "H7": 0.02, "H8": 0.02}, "work_function_eV": {"clean": 4.09, "with_it": 4.16}, "d_band_centre_of_the_bonded_atoms_when_clean_eV": -3.59, "largest_move_of_a_slab_atom_Å": 0.43, "poses_and_their_eV_above_it_on_the_structures_mesh": [["C to 1 Al and 2 Cu; C to 1 Al (×2)", 0.0], ["C to 2 Al and 1 Cu; C to 1 Cu (×2); C to 1 Al", 0.41]], "structure_Å": "C1 0.00 0.00 0.98; C2 1.07 0.39 1.83; C3 2.10 -0.62 2.14; H4 1.69 -1.45 2.72; H5 3.01 -0.22 2.62; C6 1.29 1.78 2.15; H7 0.37 2.37 2.26; H8 2.03 1.99 2.93; Cu(s) 0.68 0.32 -1.14; Cu(s) -0.42 -1.67 0.03; Al(s) -1.58 0.79 0.23; Al(s) 2.14 -1.37 0.27; Al(s) 1.85 2.34 0.23"}, "run_times": ["a search for a fragment's poses with the learned potential PET-MAD (123 atoms): 612 s on 16 vCPUs (AMD EPYC).", "relaxations with a learned potential, and not DFT (123 atoms): 22 s on one shared H100.", "rev-vdW-DF2 relaxation of a slab, 3 runs (115 to 123 atoms): 67 to 109 s each on 16 vCPUs (AMD EPYC, Intel Xeon).", "rev-vdW-DF2 single point on a slab, with a search for lower electronic states, 3 runs (115 to 123 atoms): 61 to 794 s each on 16 vCPUs (Intel Xeon).", "r²SCAN+rVV10 single point on a slab, with a search for lower electronic states, 2 runs (115 to 123 atoms): 171 to 447 s each on 16 vCPUs (AMD EPYC, Intel Xeon).", "optB88-vdW single point on a slab, with a search for lower electronic states, 2 runs (115 to 123 atoms): 65 to 266 s each on 16 vCPUs (AMD EPYC, Intel Xeon).", "RPBE single point on a slab, with a search for lower electronic states, 2 runs (115 to 123 atoms): 43 to 48 s each on 16 vCPUs (AMD EPYC).", "rev-vdW-DF2 force constants of an adsorbate by finite differences in the DFT code, 2 runs (123 atoms): 549 to 1,749 s each on 16 vCPUs (AMD EPYC, Intel Xeon)."]}